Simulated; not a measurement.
{"formula": "CaNiOs2O8", "space_group": "Cmmm", "property": "relaxed structure and formation energy", "method": {"name": "r²SCAN+U (U = 2.4 eV on Ni)", "program": "dft", "known_error": "On oxides and halides with a U in our tests, it missed measured formation enthalpies by 0.03 eV per atom and volumes by 1% on average. Its competing phases and elements may have used any of our builds. Put on one zero, their energies agreed within 0.13 meV per atom in nine of ten, but about one magnetic run in fifty ended in another state."}, "notes": ["A learned potential took the relaxation's first steps, and DFT finished it. No distortion of lower symmetry was looked for, except any that an order of spins or orbitals brings, so the crystal may be unstable against one.", "The values with spin–orbit coupling rest on a further run, with no atom moved and the spins started along c. All the others leave it out.", "The hull is built from a list of measured and predicted phases of these elements, in the same method. Most of those were relaxed by a learned potential and then loosely by DFT, which in a few left the potential's cell as it was.", "The energies of the metals with a U, and of O₂, F₂ and Cl₂, each have a shift that is fitted to measured formation enthalpies.", "The states at the Fermi level are averaged over about 0.1 eV.", "A label such as O1 counts that element's sites, in the structure's order.", "The formation energy is relative to fcc Ca, Ni's fitted energy, hcp Os and O₂'s fitted energy.", "Our list of phases has no other structure of this formula, so none was compared.", "r²SCAN+U can choose the wrong magnetic order, or give one to a crystal that really has none."], "caution": "Some of these results are doubtful; see the notes after them.", "structure": {"cell": {"a": 6.537, "b": 6.793, "c": 6.268}, "sites": [["Ca", "2a", 0, 0, 0], ["Ni", "2d", 0, 0, 0.5], ["Os", "4l", 0, 0.5, 0.257], ["O", "4i", 0, 0.3296, 0], ["O", "4j", 0, 0.3097, 0.5], ["O", "8o", 0.2245, 0, 0.2734]], "relaxed_in": "r²SCAN+U (U = 2.4 eV on Ni)", "before_relaxation": {"source": "a calculated one from the Alexandria database", "space_group": "Cmmm", "cell": {"a": 6.631, "b": 6.886, "c": 6.331}, "sites": [["Ca", "2a", 0, 0, 0], ["Ni", "2d", 0, 0, 0.5], ["Os", "4l", 0, 0.5, 0.2571], ["O", "4i", 0, 0.33, 0], ["O", "4j", 0, 0.3099, 0.5], ["O", "8o", 0.2246, 0, 0.2722]]}}, "values": {"formation_energy_eV_per_atom": -1.559, "energy_above_hull_meV_per_atom": 58, "band_gap_eV": 0.0, "states_at_fermi_level_per_eV_per_atom": 0.27, "unenhanced_sommerfeld_coefficient_mJ_per_K2_per_mol_of_atoms": 0.64, "density_g_per_cm3": 7.24, "volume_Å3_per_atom": 11.6, "magnetic_order": "antiferromagnetic", "kind_of_order_is_decided_in_this_method": true, "net_moment_μB_per_formula_unit": 0.0, "formation_energy_with_spin_orbit_eV_per_atom": -1.568, "band_gap_with_spin_orbit_eV": 0.0, "states_at_fermi_level_with_spin_orbit_per_eV_per_atom": 0.28, "dimensions_of_bonding": 3, "is_polar": false, "nearest_neighbours_Å": {"Os–O": 1.8, "Ni–O": 2.04, "Ca–O": 2.24}, "neighbours": {"Ca": "6 O (2 at 2.24 and 4 at 2.26 Å) [CaO₆ octahedron, angles 81 to 99°]", "Ni": "6 O (4 at 2.04 and 2 at 2.10 Å) [NiO₆ octahedron]", "Os": "6 O (2 at 1.80, 2 at 1.98 and 2 at 2.00 Å) [OsO₆ octahedron, uneven bonds, angles 71 to 104°]", "O1": "2 Os at 1.98 Å (109° apart) and 1 Ca at 2.24 Å", "O2": "2 Os at 2.00 Å and 1 Ni at 2.10 Å", "O3": "1 Os at 1.80 Å, 1 Ni at 2.04 Å and 1 Ca at 2.26 Å"}, "shortest_distances_of_other_pairs_Å": {"Os–Os": 3.05, "Ca–Ni": 3.13, "Ni–Os": 3.61, "Ca–Os": 3.64}, "lowest_mixture_of_other_formulas": [{"formula": "NiOsO4", "space_group": "Cmmm", "share_of_atoms": 0.417, "formation_energy_eV_per_atom": -1.225, "structure_is_by_analogy": true}, {"formula": "Ca2Os2O7", "space_group": "Ima2", "share_of_atoms": 0.306, "formation_energy_eV_per_atom": -2.114, "structure_is_from": "the Materials Project"}, {"formula": "OsO4", "space_group": "C2/c", "share_of_atoms": 0.139, "formation_energy_eV_per_atom": -1.141, "structure_is_from": "the Materials Project"}, {"formula": "Ca2NiOsO6", "space_group": "P2_1/c", "share_of_atoms": 0.139, "formation_energy_eV_per_atom": -2.174, "structure_is_from": "the Materials Project"}], "energy_above_that_mixture_meV_per_atom": 58}, "notes_on_the_results": {"notes": ["Through its 6 O, Ca shares edges with 2 Ni, and corners with 8 Os. Through its 6 O, Ni shares edges with 2 Ca, and corners with 8 Os. Through its 6 O, Os shares edges with 2 Os, and corners with 4 Ca and 4 Ni.", "Occupations of the d shells' natural orbitals, out of 1 for each spin, with U = 2.4 eV on Ni: Ni, majority 1.00, 0.99 × 3, 0.98 and minority 0.99 × 2, 0.98, 0.16, 0.15.", "The electrons with a U may settle in several states, and this is the lowest that a search found in this cell.", "The crystal comes out as a metal with its U, which suits insulators: a U favours moments, and an order of charges or orbitals that would open a gap can be missed."]}, "run_times": {"relaxation_and_ground_state": ["The learned potential PET-OMat, first guess at the structure, which DFT may not use (12 atoms): 11 s on 4 vCPUs (AMD EPYC).", "r²SCAN+U single point, 11 runs: from 10 s (12 atoms, 72 k-points, spin-polarised) to 21 s (12 atoms, 192 k-points, spin-polarised, light settings) on 4 vCPUs (Intel Xeon), summing to 2.9 min.", "r²SCAN+U single point, 16 runs (spin-polarised): from 7 s (24 atoms, 5×5×5 k-mesh, light settings) to 1.7 min (24 atoms, 384 k-points) on 16 vCPUs, summing to 7.1 min.", "r²SCAN+U search for the lowest filling of the orbitals, 2 runs (3×3×3 k-mesh, spin-polarised, light settings): 26 s (24 atoms) and 37 s (12 atoms) on 4 vCPUs (Intel Xeon).", "r²SCAN+U relaxation, 3 runs (spin-polarised): from 21 s (12 atoms, 256 k-points, 6 steps) to 76 s (24 atoms, 140 k-points, 8 steps) on 16 vCPUs, summing to 2.3 min.", "r²SCAN+U single point with band energies (24 atoms, 384 k-points, bands at 164 k-points, spin-polarised): 51 s on 16 vCPUs (Intel Xeon).", "r²SCAN+U single point with density of states (24 atoms, 90 k-points, 720-point k-mesh for the density of states, spin-polarised): 16 s on 16 vCPUs (AMD EPYC).", "r²SCAN+U+SOC single point with density of states (24 atoms, 90 k-points, 720-point k-mesh for the density of states): 2.5 min on 16 vCPUs (Intel Xeon).", "Together these used 3.7 vCPU-hours."]}}